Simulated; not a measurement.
{"stack_from_the_bottom_up": "NiAl(110) | about 3 Cl atoms per nm² | NiAl(110)", "subject": "The electrical resistance and the adhesion of a join that holds foreign atoms, such as an etch, a precursor or the air leaves, as at the floor of a via in a chip's wiring.", "series": ["Conductors on both sides of about 3 Cl atoms per nm² (what changes is the conductor)", "Cl between two crystals of NiAl(110) (what changes is its amount)", "About 3 foreign atoms per nm² between two crystals of NiAl(110) (what changes is their element)"], "method": {"structure": "Plane-wave PAW r²SCAN in our DFT code, at 0 K, with a smooth cutoff centred on 480 eV and no spin–orbit coupling. The slab has 108 atoms and 58 Å², with vacuum beyond it and a dipole correction. Its crystals share one plane lattice, at which each bulk was relaxed along the normal. Each lead's outer planes keep that bulk's spacing, and the upper ones move as one block. The rest was relaxed with 12 k-points in the plane and 0.2 eV of Gaussian smearing, without spin.", "search": "The learned potentials PET-MAD-XS and PET-MAD proposed forms, in 2,745 relaxations and short anneals. Those varied each crystal's translation and twin, the foreign atoms' places, those of a compound's unlike atoms, and the number of each lead's atoms at its face (by whole formula units), which come from or go to its bulk. The first, independent searches ended 0.03, 0.04, 0.05 and 0.05 J/m² over PET-MAD's lowest, and others went on from their forms, so a lower one may well exist. r²SCAN relaxed 12 forms, and the lowest that kept both leads' crystals whole is given. The faces, their orientation and the repeat were chosen, and the foreign atoms were kept at the join and from forming a gas's molecules, so their loss wasn't tried.", "resistance": "Landauer transmission at zero bias between two semi-infinite perfect crystals, from plane-wave PAW DFT in our DFT code, in r²SCAN, PBEsol and LAK (the meta-GGA of Lebeda, Aschebrock and Kümmel), all on one structure. The junction's potential comes from a slab of 208 atoms, with about 15 Å or more of each crystal, k-points that span 38 Å or more, a Gaussian smearing of 0.1 eV and no search for lower electronic states. Each crystal's potential comes from a bulk run of its own. The plane waves fade out smoothly around 480 eV in r²SCAN, 390 eV in PBEsol and 570 eV in LAK. The conductance per area, G, is averaged over the electrons' energies at 300 K, with the atoms at rest, and is summed over 86 inequivalent k-points in r²SCAN, on a fixed mesh of 14×12. With G₁ and G₂ the perfect crystals' ballistic conductances, the specific resistance is 1/G − (1/G₁ + 1/G₂)/2, a formula that takes the arriving electrons' directions to be randomised. 1 fΩ m² is 10⁻¹⁵ Ω m².", "adhesion": "The work of separation is the least that was found for a cut at the join, with the foreign atoms free to take any place on either face, so a fast crack may need more. The leads' atoms only relax after each such move, though that can rebuild a face. None comes from or goes to the bulk on parting, so the faces keep any vacancies of the join. The potentials relaxed 695 partings, and r²SCAN their best 6. Those came from two independent searches, whose works agreed within 0.01 J/m². They tried other places for the foreign atoms only in cuts that ran among them or within about a plane of the nearest, though then from any depth, and only relaxed the other cuts. Each half keeps the stack's plane lattice, and was shaken and relaxed by r²SCAN, with no other search for reconstructions. The energies are single points with 30 k-points and 0.15 eV of smearing, extrapolated to none, each with a search for lower electronic states, which tries other magnetic orders in r²SCAN only. PBEsol and RPBE use r²SCAN's structures, scaled evenly to their own mean volume of the two leads."}, "checks_and_errors": {"resistance": "This method missed its lab check. On sharp joins of 27 pairs of elemental metals, the main method differed from the resistances measured in cold, mostly sputtered multilayers by a factor of 1.8 on average, with 16 too high, and several off by over threefold. A magnet counted by a quarter of the sum of its two spins' resistances. Without the 4 pairs that mix most in those samples the mean factor was 1.6. Where two pairs' measurements differ by over 75%, it ordered them rightly 83% of the time. Through a layer of h-BN it was many orders of magnitude under the one measurement, whose transferred sheet may not have been in clean contact. We found no usable measurement for a conducting liner, a residue or a compound's join. As a second code, SIESTA with TBtrans repeated 88 of our smaller junctions in PBEsol, on the same structures and by the same formula. Of those, 53 had a liner or residue, and 81 were drawn at random. It gave no result on 2 more. It hadn't finished 2 more. Our DFT code's whole resistance differed from SIESTA's by a median 1.9%, and by at most 17%.", "adhesion": "Works of adhesion missed our lab check, on 12 similar pairs, nearly all with Cu. Clean cells at 0 K differed from the measurements, most of which were made hot, by 99% of their size on average (10 too high).", "our_tests_of_these_stacks": "In 12 stacks, longer leads with refined k-points moved the resistance by under 4%, but by 9% through graphene. In eight, denser k-points moved the work by under 1%. The structure is far less sure. Nearly tied forms have differed twofold in resistance. In ten such joins a repeat of 1.6 to 2 times the area, with nearly the same amount, changed the resistance by a median 11% and by up to 33%. It changed the work by a median 11% and by up to 43%, except that the weakest join's doubled. Those changes include any misses of the searches. In 12 drawn at random, a search of twice the effort from another seed ended over 0.01 J/m² lower twice and higher twice, by up to 0.09 J/m² (about 4% of a typical work). ", "limits": "A join with foreign atoms is in the lowest form that was found with the conductors' faces free to rearrange, and not as a process would leave it. Leads of one conductor are aligned or twinned, so their clean join has no ordinary grain boundary and little or no resistance, whereas two conductors' has its own. The repeat is too small for wide islands. Semilocal functionals can make an oxide or a halide conduct too well."}, "layers_in_r²SCAN": {"lower NiAl": {"crystal": "CsCl type", "surface_cells": 5, "principal_strains_in_the_plane_percent": [0.0, 0.0], "strain_along_the_normal_percent": 0.0}, "Cl": {"atoms": {"Cl": 2}, "atoms_per_nm2": 3.4, "range_of_their_heights_A": 0.01}, "upper NiAl": {"crystal": "CsCl type", "surface_cells": 5, "principal_strains_in_the_plane_percent": [0.0, 0.0], "strain_along_the_normal_percent": 0.0, "least_angle_between_its_closest_rows_and_those_of_the_crystal_below_deg": 0}, "the_conductor's_atoms_at_the_join_beyond_two_perfect_faces": 6}, "resistance": {"by_method": {"r²SCAN": {"specific_resistance_fOhm_m2": 0.957, "conductance_per_fOhm_m2": 0.5177, "perfect_crystal's_ballistic_conductance_per_fOhm_m2": 1.03, "percent_of_channels_reflected": 49.6, "change_in_the_resistance_on_every_other_k_point_percent": 1.7}, "PBEsol": {"specific_resistance_fOhm_m2": 0.925, "conductance_per_fOhm_m2": 0.5279, "perfect_crystal's_ballistic_conductance_per_fOhm_m2": 1.03, "percent_of_channels_reflected": 48.8, "change_in_the_resistance_on_every_other_k_point_percent": 2.3}, "LAK": {"specific_resistance_fOhm_m2": 0.991, "conductance_per_fOhm_m2": 0.5083, "perfect_crystal's_ballistic_conductance_per_fOhm_m2": 1.02, "percent_of_channels_reflected": 50.4, "change_in_the_resistance_on_every_other_k_point_percent": 1.8}}, "range_across_methods_as_percent_of_their_mean": 7.0, "what_it_adds_to_a_via_of_10_by_10_nm_in_r²SCAN_ohm": 9.57}, "adhesion": {"the weakest cut": {"work_of_separation_J_m2": {"r²SCAN": 1.9, "PBEsol": 2.16, "RPBE": 1.39}, "Cl_atoms_on_each_half": {"lower": 2, "upper": 0}, "outer_layers_of_each_relaxed_half_ending_at_its_face": {"lower": "5 Al + 4 Ni / 4 Ni + 3 Al / 1 Cl / 1 Cl", "upper": "5 Al + 5 Ni / 5 Al + 5 Ni / 5 Al + 5 Ni"}, "work_functions_of_the_parted_faces_in_r²SCAN_eV": {"lower half": 5.13, "upper half": 4.85}}}, "the_last_work_in_two_codes_by_r²SCAN_on_the_relaxation's_k_points_J_m2": {"VASP": 1.91, "our DFT code": 1.91}, "other_low_forms": [{"r²SCAN_energy_over_the_given_form_J_m2": 0.03, "r²SCAN_specific_resistance_fOhm_m2": 0.819}, {"r²SCAN_energy_over_the_given_form_J_m2": 0.046, "the_conductor's_atoms_at_the_join_beyond_two_perfect_faces": -4, "r²SCAN_specific_resistance_fOhm_m2": 0.811}], "with_copper_for_comparison": {"Cu(111) | about 3 Cl atoms per nm² | Cu(111)": {"specific_resistance_fOhm_m2": {"r²SCAN": 0.393, "PBEsol": 0.374, "LAK": 0.411}, "work_of_separation_J_m2": {"r²SCAN": 1.85, "PBEsol": 2.05, "RPBE": 1.1}}}, "bonds_and_charges_in_r²SCAN": {"Cl": {"its_atoms": {"Cl": {"atoms": 2, "mean_bader_charge_e": -0.82}}, "their_neighbours": {"Cl-Al": {"shortest_A": 2.27, "within_2.68_A": {"for_each_atom": 1.0, "mean_A": 2.27}}, "Cl-Cl": {"shortest_A": 3.1}, "Cl-Ni": {"shortest_A": 2.24, "within_2.78_A": {"for_each_atom": 2.0, "mean_A": 2.29}}}, "the_leads'_atoms_that_it_touches_beyond_that_range": {"Al": {"atoms": 2, "mean_bader_charge_e": 1.95}, "Ni": {"atoms": 4, "mean_bader_charge_e": -1.55}}}, "the leads' deeper relaxed planes": {"lower NiAl": {"Al": {"atoms": 10, "mean_bader_charge_e": 1.92}, "Ni": {"atoms": 10, "mean_bader_charge_e": -2.01}}, "upper NiAl": {"Ni": {"atoms": 10, "mean_bader_charge_e": -1.9}, "Al": {"atoms": 10, "mean_bader_charge_e": 1.95}}}, "net_bader_charge_e_per_nm2": {"Cl": -2.8}}, "notes": ["From the bottom up, the repeat's layers of atoms around the Cl are 5 Al + 5 Ni / 5 Al + 4 Ni / 4 Ni + 3 Al + 2 Cl / 5 Al + 5 Ni, with 2.0, 2.0 and 2.2 Å between their mean heights. The plane there that the fewest bonds between the leads' atoms cross has 69% as many as in the lower crystal, counting a bond as fading from 2.55 to 2.85 Å."], "structure": {"about": "The relaxed slab. Its first 20 atoms and its next 20 are perfect crystal, which the lower and the upper lead continue.", "cell_A": [[7.0148, 0.0, 0.0], [2.3382, 8.267, 0.0], [0.0, 0.0, 34.0]], "atoms_A": [["Al", 7.015, 2.48, 8.525], ["Al", 2.338, 5.787, 8.525], ["Al", 2.338, 0.827, 8.525], ["Al", 4.676, 4.133, 8.525], ["Al", 7.015, 7.44, 8.525], ["Ni", 4.676, 1.653, 8.525], ["Ni", 7.015, 4.96, 8.525], ["Ni", 0.0, 0.0, 8.525], ["Ni", 2.338, 3.307, 8.525], ["Ni", 4.676, 6.614, 8.525], ["Al", 5.846, 0.827, 6.5], ["Al", 1.169, 4.133, 6.5], ["Al", 3.507, 7.44, 6.5], ["Al", 3.507, 2.48, 6.5], ["Al", 5.846, 5.787, 6.5], ["Ni", 3.507, 0.0, 6.5], ["Ni", 5.846, 3.307, 6.5], ["Ni", 8.184, 6.614, 6.5], ["Ni", 1.169, 1.653, 6.5], ["Ni", 3.507, 4.96, 6.5], ["Ni", 2.339, 3.323, 24.818], ["Ni", 0.0, 0.016, 24.818], ["Ni", 7.015, 4.976, 24.818], ["Ni", 4.677, 1.669, 24.818], ["Ni", 4.677, 6.63, 24.818], ["Al", 7.015, 2.496, 24.818], ["Al", 7.015, 7.456, 24.818], ["Al", 4.677, 4.15, 24.818], ["Al", 2.339, 0.843, 24.818], ["Al", 2.339, 5.803, 24.818], ["Ni", 1.17, 1.669, 26.843], ["Ni", 8.184, 6.63, 26.843], ["Ni", 5.846, 3.323, 26.843], ["Ni", 3.508, 0.016, 26.843], ["Ni", 3.508, 4.976, 26.843], ["Al", 5.846, 0.843, 26.843], ["Al", 5.846, 5.803, 26.843], ["Al", 3.508, 2.496, 26.843], ["Al", 3.508, 7.456, 26.843], ["Al", 1.17, 4.15, 26.843], ["Al", 3.507, 7.444, 14.64], ["Al", 5.855, 5.84, 14.618], ["Al", 5.837, 0.781, 14.617], ["Al", 8.173, 4.219, 14.472], ["Ni", 8.205, 6.577, 14.657], ["Ni", 1.228, 1.593, 14.52], ["Ni", 3.45, 5.028, 14.522], ["Ni", 3.485, 0.043, 14.656], ["Al", 2.337, 5.829, 12.542], ["Al", 2.34, 0.79, 12.541], ["Al", 4.7, 4.122, 12.577], ["Al", 7.015, 7.443, 12.596], ["Al", 6.992, 2.498, 12.578], ["Ni", 6.994, 4.986, 12.546], ["Ni", 0.001, 0.026, 12.61], ["Ni", 2.339, 3.31, 12.598], ["Ni", 4.676, 6.593, 12.611], ["Ni", 4.699, 1.634, 12.545], ["Al", 1.168, 4.135, 10.545], ["Al", 3.508, 7.442, 10.556], ["Al", 3.509, 2.482, 10.545], ["Al", 5.829, 5.798, 10.542], ["Al", 5.863, 0.819, 10.542], ["Ni", 5.846, 3.308, 10.538], ["Ni", 8.165, 6.606, 10.543], ["Ni", 1.178, 1.666, 10.54], ["Ni", 3.498, 4.951, 10.54], ["Ni", 3.526, 0.01, 10.543], ["Ni", 3.5, 0.045, 18.742], ["Ni", 3.479, 5.01, 18.831], ["Ni", 1.197, 1.626, 18.832], ["Ni", 8.188, 6.592, 18.743], ["Ni", 7.006, -0.001, 16.673], ["Al", 3.506, 7.452, 18.722], ["Al", 1.176, 4.129, 18.759], ["Al", 5.867, 0.85, 18.71], ["Al", 5.822, 5.788, 18.712], ["Al", 3.499, 2.509, 18.755], ["Ni", 4.68, 6.637, 20.758], ["Ni", 2.338, 3.319, 20.785], ["Ni", -0.006, 0.003, 20.759], ["Ni", 7.01, 4.988, 20.781], ["Ni", 4.68, 1.653, 20.779], ["Al", 2.333, 5.806, 20.79], ["Al", 7.012, 2.49, 20.78], ["Al", 7.014, 7.454, 20.749], ["Al", 4.679, 4.15, 20.78], ["Al", 2.343, 0.833, 20.79], ["Ni", 3.503, 4.965, 22.809], ["Ni", 1.174, 1.679, 22.809], ["Ni", 8.182, 6.636, 22.798], ["Ni", 5.846, 3.322, 22.806], ["Ni", 3.51, 0.007, 22.798], ["Al", 8.181, 4.153, 22.799], ["Al", 5.85, 0.839, 22.794], ["Al", 5.841, 5.804, 22.795], ["Al", 3.511, 2.49, 22.799], ["Al", 3.507, 7.455, 22.794], ["Ni", 7.102, 5.134, 16.724], ["Al", 7.014, 7.447, 16.704], ["Cl", 4.347, 3.654, 16.176], ["Cl", 7.368, 2.97, 16.188], ["Al", 2.295, 0.78, 16.713], ["Ni", 5.844, 3.32, 18.857], ["Ni", 4.682, 6.627, 16.674], ["Al", 2.38, 5.846, 16.716], ["Al", 3.521, 2.401, 14.472], ["Ni", 4.585, 1.492, 16.719]]}, "run_times": ["r²SCAN relaxation of a bulk crystal, in our DFT code (2 atoms): 6 s on 8 vCPUs (AMD EPYC).", "r²SCAN relaxation of the bulk crystals on their common plane lattice, in our DFT code (2 atoms): 13 s on 16 vCPUs (AMD EPYC).", "search for the stack's forms with the learned potentials PET-MAD-XS and PET-MAD, 10 runs (98 to 108 atoms): 764 to 3,231 s each on 16 vCPUs (AMD EPYC, Intel Xeon).", "r²SCAN relaxation of the stack, in our DFT code, 12 runs (96 to 108 atoms): 130 to 407 s each on 16 vCPUs (AMD EPYC, Intel Xeon, Intel Xeon Platinum 8488C).", "r²SCAN single point of a strained bulk crystal, in our DFT code (2 atoms): 12 s on 16 vCPUs (AMD EPYC).", "r²SCAN single point, in our DFT code, 2 runs (108 atoms): 1,910 to 2,001 s each on 32 vCPUs (Intel Xeon).", "r²SCAN single point, in our DFT code, 3 runs (50 to 98 atoms): 731 to 4,993 s each on 16 vCPUs (Intel Xeon).", "search for the weakest cut with the learned potentials PET-MAD-XS and PET-MAD, 2 runs (108 atoms): 232 to 241 s each on 16 vCPUs (AMD EPYC).", "r²SCAN relaxation of one of the parted halves, in our DFT code, 12 runs (49 to 59 atoms): 40 to 161 s each on 16 vCPUs (AMD EPYC, Intel Xeon).", "PBEsol relaxation of a bulk crystal, in our DFT code (2 atoms): 8 s on 8 vCPUs (AMD EPYC).", "PBEsol single point, in our DFT code, 2 runs (50 to 58 atoms): 146 to 627 s each on 16 vCPUs (Intel Xeon).", "RPBE relaxation of a bulk crystal, in our DFT code (2 atoms): 11 s on 8 vCPUs (AMD EPYC).", "RPBE single point, in our DFT code, 2 runs (50 to 58 atoms): 209 to 432 s each on 16 vCPUs (Intel Xeon).", "PBEsol single point, in our DFT code (108 atoms): 20 s on one H100.", "RPBE single point, in our DFT code (108 atoms): 35 s on one H100.", "r²SCAN transmission in our DFT code, 3 runs (198 to 208 atoms): 66 to 81 s each on one H100.", "PBEsol transmission in our DFT code (208 atoms): 55 s on one H100.", "LAK transmission in our DFT code (208 atoms): 124 s on one H100."]}